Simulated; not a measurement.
{"formula": "Sr2AlSbSe5", "space_group": "Cmc2_1", "property": "band gap", "method": {"name": "HSE06, without phonons or spin–orbit coupling, but for the values that name the coupling", "program": "dft", "known_error": "In our tests on 150 semiconductors to which it gave 1 to 4 eV, HSE06 missed the measured gap by 0.3 eV on average, and was up to about 1 eV too narrow in ionic ones."}, "notes": ["HSE06's band edges were sought on its k-mesh, at points where the ground state's bands lie at or near their edges, and where its own levels pointed to a narrower gap. So a place that symmetry doesn't fix is usually taken from those bands, and is only rough.", "The change that spin–orbit coupling makes to the gap is from HSE06 made self-consistent with it.", "In our tests on 16 gaps under 4 eV, HSE06 with the coupling was 0.2 eV narrower than measured on average, and it can be 1 eV narrower in an ionic crystal.", "Coordinates of k are in the reciprocal axes of the conventional cell."], "values": {"band_gap_eV": 1.9, "gap_type": "indirect", "valence_top_at": "near k = (0.2, 1, 0)", "conduction_bottom_at": "near k = (0, 1, 0.33)", "least_direct_gap_eV": 2.17, "least_direct_gap_at": "near k = (0, 0.77, 0)", "band_gap_with_spin_orbit_eV": 1.83, "least_direct_gap_with_spin_orbit_eV": 2.07}, "structure": {"cell": {"a": 4.091, "b": 18.236, "c": 12.946}, "sites": [["Sr", "4a", 0, 0.1135, 0], ["Sr", "4a", 0, 0.1255, 0.3542], ["Al", "4a", 0, 0.4475, 0.2639], ["Sb", "4a", 0, 0.2042, 0.6499], ["Se", "4a", 0, 0.0246, 0.6668], ["Se", "4a", 0, 0.2866, 0.0016], ["Se", "4a", 0, 0.3202, 0.3137], ["Se", "4a", 0, 0.3472, 0.6753], ["Se", "4a", 0, 0.4928, 0.9242]], "relaxed_in": "r²SCAN+rVV10", "starting_structure": "a calculated one from the Alexandria database"}, "ground_state": {"method": "r²SCAN+rVV10", "program": "dft", "energy_above_hull_meV_per_atom": 12, "band_gap_eV": 1.61, "band_gap_with_spin_orbit_eV": 1.54, "magnetic_order": "none"}, "run_times": {"this_property": ["HSE06 single point with band energies, 2 runs (18 atoms): 22 s (10 k-points, bands at 2 k-points) and 49 s (20 k-points, bands at 4 k-points) on 16 vCPUs (AMD EPYC).", "HSE06+SOC single point with band energies (18 atoms, 10 k-points, bands at 2 k-points): 1.7 min on 32 vCPUs (AMD EPYC).", "Together these used 72 vCPU-minutes."]}}